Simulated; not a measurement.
{"formula": "BaErAgS3", "space_group": "C2/m", "property": "vacancy", "of": {"defect": "Ag vacancy", "charge": 0}, "method": {"name": "r²SCAN supercell, relaxed in a fixed cell", "program": "our DFT code", "known_error": "In 25 pure metals the vacancy's energy was 0.3 eV from the measured one on average and up to 1.1 eV off, and five vacancies other than O's in compounds with a gap were 0.2 to 1.1 eV too low; no alloy or metallic compound was checked, and of magnetic compounds only two oxides, whose O vacancies were 0.3 and 0.9 eV too high."}, "notes": ["It is in a supercell of 72 atoms that repeats every 12.1 Å.", "The 4f electrons of Er are held in the core, so a vacancy's electrons or holes can't change their number here. If they do in the real crystal, the vacancy takes less energy.", "In the compound the chemical potential of Ag is at most its element's, and wherever it is lower, the vacancy costs less by as much.", "This functional tends to spread holes that may really be localised, with a distortion and a deep level, and no starting structure was made to localise a single one.", "Only the neutral defect was calculated, though in a crystal with a gap a charged one may cost less.", "The remaining notes are on the crystal's structure and ground state.", "Er is calculated as trivalent, with its 4f electrons held in the core, so their moment and levels are left out. Its PAW file is pslibrary's, regenerated with an added f projector that was set by agreement with VASP.", "r²SCAN puts Cu's and Ag's filled d levels too high, so such a compound's gap is typically 0.6 to 1.1 eV too narrow, and can close."], "caution": "Some of these results are doubtful; see the notes after them.", "structure": {"cell": {"a": 17.442, "b": 4.03, "c": 8.553, "beta": 102.87}, "sites": [["Ag", "4i", 0.0188, 0, 0.7104], ["Ba", "4i", 0.3642, 0, 0.9296], ["Er", "4i", 0.3363, 0, 0.4198], ["S", "2a", 0, 0, 0], ["S", "2d", 0, 0.5, 0.5], ["S", "4i", 0.1748, 0, 0.3707], ["S", "4i", 0.1763, 0, 0.7997]], "relaxed_in": "r²SCAN", "starting_structure": "a measured one from the Crystallography Open Database"}, "values": {"formation_energy_with_its_atom_put_in_its_element_eV": 0.71, "the_same_with_no_atom_moved_eV": 0.84, "element_as": "fcc Ag (space group Fm-3m)", "change_of_net_moment_without_4f_moments_muB": null}, "ground_state": {"method": "r²SCAN", "program": "our DFT code", "energy_above_hull_meV_per_atom": 11, "magnetic_order_without_4f_moments": "none"}, "notes_on_the_results": {"notes": ["Relaxing moves the nearest atoms: 4 S by between 0.03 Å inwards and 0.16 Å outwards.", "It has no moment in this cell, where both spins share an odd number of electrons equally, though a lone vacancy would have at least one unpaired. The crystal's gap in r²SCAN is 1.26 eV, and the vacancy leaves 1.0 holes in the valence band or near it. Electrons or holes crowd the band of so small a cell, and an estimate of that, 0.12 eV, has been taken off the energy. Even so, the vacancy's energy can lie 0.5 eV from a lone one's.", "A learned potential (PET-OMat) gave DFT its first guess, and found no other low minimum by pushing the atoms around this vacancy."]}, "run_times": {"this_property": ["The learned potential PET-OMat, relaxations of a supercell with a vacancy (71 atoms, 1 defect position): 76 s on 16 vCPUs (AMD EPYC).", "Our DFT code, r²SCAN relaxation in a fixed cell, 2 runs (4 k-points): 31 s (71 atoms, 5 steps) and 35 s (72 atoms, 6 steps) on 16 vCPUs (AMD EPYC).", "Our DFT code, r²SCAN single point, 4 runs (71 atoms): from 23 s (4 k-points) to 47 s (12 k-points) on 16 vCPUs (AMD EPYC), summing to 2.2 min.", "Our DFT code, r²SCAN single point, 2 runs (12 atoms): 11 s (24 k-points) and 33 s (72 k-points) on 4 vCPUs (AMD EPYC).", "Together these used 76 vCPU-minutes.", "Its runs, timed or not, include those on the perfect crystal, but not any shared ones behind its element's energy."]}}